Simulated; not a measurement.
{"formula": "Rb3LaCl6", "space_group": "R-3", "property": "band gap", "method": {"name": "HSE06, without phonons or spin–orbit coupling, but for the values that name the coupling", "program": "dft"}, "notes": ["Coordinates of k are in the reciprocal axes of the conventional cell."], "caution": "The crystal's structure or ground state is in some doubt; see the notes after the results.", "values": {"band_gap_eV": 6.56, "gap_type": "indirect", "valence_top_at": "zone-boundary point k = (0.5, 0, 0.5)", "conduction_bottom_at": "Γ", "least_direct_gap_eV": 6.61, "least_direct_gap_at": "Γ", "band_gap_with_spin_orbit_eV": 6.48}, "structure": {"cell": {"a": 8.196, "c": 19}, "sites": [["Rb", "3a", 0, 0, 0], ["Rb", "6c", 0, 0, 0.2746], ["La", "3b", 0, 0, 0.5], ["Cl", "18f", 0.0362, 0.2896, 0.587]], "relaxed_in": "r²SCAN+rVV10", "starting_structure": "a calculated one from the Open Quantum Materials Database"}, "ground_state": {"method": "r²SCAN+rVV10", "program": "dft", "energy_above_hull_meV_per_atom": 68, "band_gap_eV": 5.49, "magnetic_order": "none"}, "notes_on_the_results": {"notes": ["The gap with spin–orbit coupling is HSE06's, less the 0.08 eV that the coupling takes from the gap in r²SCAN on this structure.", "The remaining notes are on the crystal's structure and ground state.", "Another structure of this formula, one built by analogy with a form of Rb₃SmCl₆, in space group C2/c, lies 33 meV per atom below the crystal."], "on_the_method": {"known_error": "In our tests on 19 halides to which it gave over 6 eV, HSE06 was 2 eV narrower than the measured gap on average."}}, "run_times": {"this_property": ["HSE06 single point with band energies (10 atoms, 16 k-points, bands at 2 k-points): 7 s on 16 vCPUs (AMD EPYC).", "r²SCAN single point, 2 runs (10 atoms): 4 s (3×3×3 k-mesh) and 13 s (5×5×5 k-mesh) on 4 vCPUs (Intel Xeon).", "r²SCAN single point with band energies, 2 runs (10 atoms, 3×3×3 k-mesh): 23 s (bands at 24 k-points) and 29 s (bands at 47 k-points) on 4 vCPUs (Intel Xeon).", "r²SCAN+SOC single point with band energies (10 atoms, 3×3×3 k-mesh, with a search for the band edges over many further k-points): 7 s on 16 vCPUs (AMD EPYC).", "Together these used 8.3 vCPU-minutes.", "Of these, the runs added for a study of the band edges with spin–orbit coupling (methods run: r²SCAN, r²SCAN+SOC) used 6.5 vCPU-minutes.", "A calculation may also rest on runs that weren't added for it."]}}